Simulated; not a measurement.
{"material": "amorphous As₄₃Sb₁₉Se₃₈", "family": "selector and phase-change alloys", "design": {"base": "As", "second": "Se", "second_percent": 38, "third": "Sb", "third_percent": 19, "fourth": null, "fourth_percent": 0}, "nominal_atomic_percent": {"As": 43.0, "Sb": 19.0, "Se": 38.0}, "method": "One cell of this glass, which learned potentials quenched from the melt and DFT then relaxed. One cell's values scatter about the glass's. The melts were cooled under a load, which was chosen to bring six trial glasses near their measured densities. So fast a quench leaves more disorder than a real glass has, and the composition may really crystallise or unmix. The cells were relaxed in r²SCAN+rVV10 at one k-point, without spin, first by VASP and then more tightly by our DFT code, which moved this cell's atoms by up to 0.25 Å. The density, the neighbours, the spectrum and HSE06's levels are our DFT code's, of the cells as it left them. The moduli, the formation energy and any dielectric constant are VASP's, of the cells as VASP had left them. A cell counts as relaxed if no force is over 0.15 eV/Å. A learned potential proposes how the ions follow a strain or a field, and directions in which it slides are pinned. That can leave one cell's modulus a fifth too high. The moduli are Voigt's averages, an upper bound. Neighbours are counted within 0.4 Å of the sum of their covalent radii but not across four-membered rings, and their means are over the atoms. The mean bond length averages each kind of bond's median. The formation energy is from the elements' crystals and molecules, whose runs had their own cutoff and k-meshes, with no correction. The electrons' responses are plain r²SCAN's. The spectrum is our DFT code's, of independent electrons on a 2×2×2 mesh, with the empty bands raised by HSE06's shift. Tauc's line is fitted where α is 100,000 to 400,000 per cm. The index is at 1550 nm, from that spectrum alone. The index leaves out the defects' absorption, below the Tauc gap or under 0.25 eV in r²SCAN. From that cut up to the foot of the range of Tauc's fit, or to 0.2 eV above the cut if that is higher, ε₂ is capped by a curve of Tauc's form, (1 − cut/E)², which is scaled to meet the spectrum there, so that ε₂ falls to zero with no step. That shape is a choice. The cut, and the share of ε₂ that the cap keeps, are the whole glass's. A nearly gapless cell's index can be a fifth from the others'. In plain r²SCAN this cell's gap is 0.31 eV at Γ, but 0.16 eV on the spectrum's mesh, so a gap at Γ overstates its band gap.", "check_against_measurements": {"summary": "Against measurements on chalcogenide films and glasses, this method's mean error, and its root-mean-square error in a change, were: density 3% low and 4% (32 cases, and 1 with no value); Young's modulus 14% low and 20% (32 cases); index 7% high and 11% (18 cases); dielectric constant κ 4% high and 24% (8 cases, and 2 with no value); Tauc gap 22% low and 29% (27 cases). Over amorphous materials of all sorts, they were 1% high and 2% for 50 bond lengths, and 1% high and 13% for 53 coordination numbers. Between like materials the Tauc gap did no better than predicting no change. There were too few cases to judge dielectric constant κ. No formation energy or thermal conductivity was compared. The check didn't have the cap on the spectrum, or our DFT code's relaxation, spectra and levels, so the errors with those are untested.", "properties": {"density": {"bar": "met", "least_change_taken_as_resolved": "10%"}, "Young's modulus": {"bar": "missed, with an error in a change of 20%, against a bar of 13% and 44% for predicting no change", "least_change_taken_as_resolved": "22%"}, "refractive index": {"bar": "missed, with an error in a change of 11%, against a bar of 3.5% and 22% for predicting no change", "least_change_taken_as_resolved": "13%"}, "mean bond length": {"bar": "missed, with an error in a change of 2.7% among films, against a bar of 2% and 22% for predicting no change", "least_change_taken_as_resolved": "4%"}, "mean coordination number": {"bar": "missed, with an error in a change of 13% (15% among films), against a bar of 10% and 69% for predicting no change", "least_change_taken_as_resolved": "17%"}}, "failed": {"Tauc gap, between like materials": "an error in a change of 29%, against a bar of 9% and 24% for predicting no change"}}, "atoms_in_the_cell": {"As": 43, "Sb": 19, "Se": 38}, "density_g_per_cm3": 4.958, "youngs_modulus_gpa": null, "mean_coordination": 2.62, "mean_bond_length_angstrom": 2.54, "formation_energy_ev_per_atom": -0.018, "refractive_index": 3.439, "tauc_gap_ev": 1.012, "bulk_modulus_gpa": null, "shear_modulus_gpa": null, "hse06_gap_between_levels_at_gamma_ev": 0.421, "failures": ["It gave no response to a field. As VASP had left it, its ε∞ was very uneven or far too large, as a level in the gap can make it, and is left out."], "structure_from_the_learned_potential": {"cubic_cell_side_angstrom": 14.283, "positions_angstrom": {"As": [[0.752, 0.42, 3.117], [11.168, 10.37, 0.984], [0.699, 6.868, 11.649], [7.207, 2.599, 13.085], [9.971, 9.39, 13.296], [13.925, 12.67, 7.653], [12.689, 4.229, 12.447], [3.142, 9.699, 2.585], [0.035, 2.147, 4.753], [3.105, 7.227, 2.543], [1.01, 1.94, 12.247], [9.754, 8.164, 3.662], [12.799, 3.464, 3.312], [10.437, 3.522, 11.677], [7.143, 8.665, 8.587], [6.228, 2.484, 7.938], [5.945, 8.37, 11.984], [5.87, 6.656, 7.986], [7.893, 7.525, 10.711], [9.642, 2.495, 13.765], [11.645, 8.202, 2.032], [3.661, 7.817, 9.43], [5.163, 3.877, 6.198], [13.021, 8.964, 3.986], [4.654, 6.373, 11.216], [6.76, 13.197, 8.447], [7.148, 5.351, 6.166], [13.375, 2.324, 13.848], [7.71, 5.589, 2.754], [6.869, 0.073, 10.625], [9.098, 1.799, 6.583], [5.196, 0.36, 7.236], [8.977, 10.81, 1.99], [0.0, 3.763, 1.342], [8.24, 3.689, 4.195], [1.831, 4.849, 10.736], [6.605, 1.901, 1.11], [5.265, 9.654, 9.925], [12.304, 0.221, 10.598], [6.647, 5.463, 10.004], [2.245, 3.127, 1.998], [10.252, 1.587, 10.208], [14.069, 3.379, 10.594]], "Sb": [[13.504, 11.922, 13.04], [0.692, 11.018, 9.548], [13.122, 13.0, 4.132], [11.129, 2.908, 8.046], [3.396, 0.662, 9.237], [10.733, 1.737, 2.777], [5.587, 4.331, 1.703], [7.849, 12.115, 11.807], [8.39, 13.244, 1.069], [5.562, 11.033, 4.604], [0.048, 6.545, 0.724], [9.333, 12.061, 4.349], [9.232, 6.126, 13.065], [10.815, 12.327, 9.986], [2.369, 10.709, 6.108], [2.763, 10.394, 14.281], [1.021, 6.725, 7.701], [4.107, 13.342, 2.118], [11.344, 6.776, 7.015]], "Se": [[1.214, 12.643, 11.498], [4.629, 13.73, 11.162], [9.968, 13.173, 12.807], [10.028, 4.5, 0.74], [0.779, 6.961, 3.198], [7.228, 13.494, 3.516], [4.403, 1.133, 0.561], [6.385, 12.294, 13.95], [11.851, 13.788, 1.951], [2.253, 8.657, 11.297], [4.355, 9.054, 6.015], [12.324, 10.528, 11.169], [2.585, 3.713, 12.734], [13.614, 0.563, 8.602], [11.016, 1.077, 5.288], [6.461, 4.857, 13.428], [2.008, 12.817, 0.689], [2.638, 6.771, 0.209], [0.395, 9.13, 6.842], [10.954, 9.684, 5.155], [14.191, 10.882, 3.084], [2.784, 14.153, 4.247], [3.027, 11.691, 8.448], [1.92, 3.585, 4.285], [8.369, 8.043, 0.286], [6.349, 6.758, 4.419], [13.617, 6.97, 9.687], [13.458, 5.382, 6.429], [9.944, 5.188, 8.551], [0.271, 9.67, 13.959], [10.463, 6.05, 4.661], [11.431, 7.553, 12.737], [4.624, 3.009, 9.658], [7.794, 10.397, 5.69], [11.752, 11.777, 7.573], [5.568, 9.693, 2.365], [6.034, 2.656, 4.29], [8.881, 13.805, 7.49]]}}, "structure_relaxed_by_dft": {"cubic_cell_side_angstrom": 14.192, "positions_angstrom": {"As": [[0.727, 0.526, 3.257], [11.162, 10.279, 1.007], [0.789, 6.781, 11.528], [7.08, 2.665, 12.91], [9.995, 9.323, 13.199], [13.719, 12.44, 7.567], [12.779, 4.056, 12.465], [3.225, 9.766, 2.403], [14.106, 2.178, 4.95], [3.174, 7.298, 2.476], [1.225, 1.824, 12.251], [9.695, 8.14, 3.606], [12.738, 3.485, 3.321], [10.476, 3.519, 11.643], [7.275, 8.509, 8.454], [6.145, 2.379, 7.804], [5.927, 8.257, 11.805], [5.978, 6.509, 7.946], [7.977, 7.439, 10.642], [9.534, 2.454, 13.669], [11.638, 8.06, 2.012], [3.652, 7.763, 9.24], [4.966, 3.828, 6.166], [13.0, 8.834, 3.954], [4.685, 6.242, 11.001], [6.771, 13.05, 8.401], [7.022, 5.212, 6.015], [13.501, 2.15, 13.87], [7.464, 5.581, 2.656], [6.813, 0.029, 10.578], [8.887, 1.84, 6.438], [5.149, 0.206, 7.137], [8.938, 10.78, 1.986], [0.175, 3.678, 1.451], [7.922, 3.549, 3.957], [1.956, 4.768, 10.639], [6.349, 1.953, 1.007], [5.351, 9.551, 9.704], [12.122, 0.177, 10.45], [6.772, 5.349, 9.955], [2.335, 3.037, 2.485], [10.134, 1.637, 10.087], [14.144, 3.224, 10.569]], "Sb": [[13.4, 11.832, 12.97], [0.651, 10.882, 9.506], [13.036, 12.872, 4.174], [10.903, 2.993, 7.9], [3.373, 0.513, 9.148], [10.756, 1.715, 2.732], [5.325, 4.367, 1.54], [7.717, 12.016, 11.846], [8.507, 13.289, 1.136], [5.566, 10.985, 4.478], [0.168, 6.448, 0.742], [9.305, 12.021, 4.356], [9.242, 6.066, 12.989], [10.626, 12.181, 9.945], [2.357, 10.714, 6.047], [2.738, 10.571, 14.049], [1.02, 6.665, 7.504], [3.981, 13.362, 2.138], [11.117, 6.977, 7.103]], "Se": [[1.16, 12.594, 11.405], [4.583, 13.498, 11.084], [9.896, 13.072, 12.731], [9.937, 4.422, 0.799], [0.884, 6.932, 3.21], [7.242, 13.524, 3.542], [4.104, 1.195, 0.484], [6.366, 12.694, 13.957], [11.909, 13.712, 1.916], [2.361, 8.566, 11.184], [4.331, 9.065, 5.931], [12.232, 10.438, 11.098], [2.725, 3.693, 12.658], [13.335, 0.459, 8.377], [10.899, 1.046, 5.239], [6.466, 4.961, 13.346], [1.787, 12.802, 0.863], [2.722, 6.706, 0.169], [0.419, 9.114, 6.774], [10.922, 9.6, 5.11], [14.128, 10.814, 3.071], [2.812, 14.178, 4.337], [2.982, 11.635, 8.425], [1.767, 3.685, 4.727], [8.329, 7.997, 0.261], [6.192, 6.735, 4.383], [13.601, 6.795, 9.57], [13.184, 5.698, 6.178], [9.913, 5.251, 8.687], [0.33, 9.597, 13.801], [9.994, 6.09, 4.928], [11.449, 7.464, 12.669], [4.697, 2.811, 9.664], [7.751, 10.345, 5.632], [11.563, 11.481, 7.595], [5.633, 9.653, 2.221], [5.676, 2.626, 4.189], [8.863, 13.789, 7.453]]}}, "structure_as_vasp_had_left_it": {"cubic_cell_side_angstrom": 14.192, "positions_angstrom": {"As": [[0.746, 0.518, 3.213], [11.156, 10.294, 1.0], [0.782, 6.767, 11.544], [7.118, 2.658, 12.929], [9.983, 9.329, 13.194], [13.726, 12.452, 7.553], [12.801, 4.057, 12.437], [3.211, 9.732, 2.421], [14.14, 2.156, 4.927], [3.148, 7.26, 2.493], [1.24, 1.809, 12.252], [9.693, 8.147, 3.603], [12.734, 3.47, 3.33], [10.486, 3.531, 11.629], [7.258, 8.57, 8.5], [6.151, 2.411, 7.813], [5.912, 8.265, 11.852], [5.97, 6.564, 7.955], [7.962, 7.464, 10.671], [9.579, 2.457, 13.671], [11.64, 8.073, 2.008], [3.639, 7.784, 9.26], [4.979, 3.874, 6.177], [13.001, 8.848, 3.951], [4.674, 6.256, 11.016], [6.733, 13.067, 8.396], [7.041, 5.261, 6.036], [13.492, 2.147, 13.852], [7.497, 5.584, 2.665], [6.794, 0.045, 10.579], [8.874, 1.846, 6.437], [5.127, 0.25, 7.137], [8.93, 10.759, 1.997], [0.146, 3.681, 1.438], [7.953, 3.565, 3.998], [1.984, 4.769, 10.649], [6.396, 1.946, 1.032], [5.324, 9.584, 9.766], [12.123, 0.186, 10.445], [6.761, 5.376, 9.957], [2.335, 3.049, 2.425], [10.13, 1.646, 10.077], [14.176, 3.209, 10.554]], "Sb": [[13.394, 11.838, 12.966], [0.644, 10.883, 9.498], [13.038, 12.889, 4.154], [10.9, 3.01, 7.885], [3.353, 0.559, 9.159], [10.73, 1.712, 2.74], [5.35, 4.359, 1.56], [7.702, 11.987, 11.779], [8.427, 13.247, 1.099], [5.551, 10.957, 4.501], [0.138, 6.457, 0.728], [9.296, 12.025, 4.357], [9.252, 6.065, 12.981], [10.614, 12.195, 9.927], [2.347, 10.707, 6.049], [2.742, 10.521, 14.048], [1.042, 6.651, 7.514], [4.017, 13.323, 2.125], [11.135, 6.982, 7.104]], "Se": [[1.162, 12.591, 11.406], [4.56, 13.54, 11.1], [9.858, 13.065, 12.712], [9.984, 4.431, 0.793], [0.846, 6.919, 3.209], [7.211, 13.51, 3.529], [4.167, 1.164, 0.479], [6.33, 12.451, 13.937], [11.873, 13.708, 1.904], [2.33, 8.572, 11.201], [4.322, 9.045, 5.959], [12.224, 10.446, 11.081], [2.752, 3.672, 12.657], [13.349, 0.471, 8.378], [10.892, 1.034, 5.25], [6.487, 4.951, 13.352], [1.826, 12.787, 0.825], [2.708, 6.692, 0.176], [0.413, 9.1, 6.788], [10.915, 9.613, 5.111], [14.13, 10.826, 3.058], [2.822, 14.16, 4.311], [2.977, 11.655, 8.419], [1.798, 3.671, 4.682], [8.334, 7.989, 0.27], [6.217, 6.76, 4.375], [13.605, 6.757, 9.576], [13.198, 5.678, 6.192], [9.901, 5.266, 8.682], [0.31, 9.589, 13.803], [10.03, 6.09, 4.916], [11.451, 7.482, 12.653], [4.702, 2.848, 9.673], [7.753, 10.333, 5.641], [11.561, 11.509, 7.572], [5.62, 9.603, 2.254], [5.698, 2.651, 4.211], [8.834, 13.788, 7.455]]}}, "notes_on_the_results": {"why_null": "Values of youngs_modulus_gpa, bulk_modulus_gpa and shear_modulus_gpa that aren't known to be sound are left out."}, "run_times": ["melt and quench on a learned NEP in LAMMPS, and an anneal on PET-MAD-S 1.6, 6 runs (100 atoms): 764 to 1,491 s each on 4 vCPUs (AMD EPYC, Intel Xeon).", "r²SCAN+rVV10 relaxation in our DFT code, 6 runs (100 atoms): 65 to 213 s each on 8 vCPUs (AMD EPYC).", "r²SCAN optical spectrum and HSE06 levels in our DFT code, 6 runs (100 atoms): 111 to 271 s each on 16 vCPUs (AMD EPYC, Intel Xeon)."]}